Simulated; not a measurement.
{"property": "binding energies and charge levels of a defect pair", "host": "α-Al₂O₃", "formula": "Al2O3", "space_group": "R-3c", "defect": "Si on a site of Al next to Si on a site of Al", "symbol": "Si_Al–Si_Al", "method": "The defects' values and the gaps are calculated by DFT, and not measured. The main ones are the hybrid HSE06's, with PBE0's and r²SCAN's beside them where those were obtained. The program is the DFT code, a plane-wave PAW code, at 420 eV, with one mean-value k-point in each supercell. In every functional the cell is held at r²SCAN's lattice, and the host's sites and the distances between them are r²SCAN's. At each charge r²SCAN relaxed many starts in the small cell (sites, bonds made or broken, spins and random moves), and the best of those in the main cell. HSE06 then relaxed the best few at the charges that might be stable, with further starts where a carrier might settle on one atom. PBE0, whose gap is wider, relaxed HSE06's lowest states again. Charged cells have Kumagai and Oba's correction (Phys. Rev. B 89, 195205), by our own code, with the static permittivity. Band edges are the perfect crystal's in the same functional, a hybrid's from a coarse mesh plus r²SCAN's change to a fine one, and they aren't shifted to the measured gap. As a check of the size, r²SCAN's lowest structures were relaxed again in the large cell. There is no spin–orbit coupling, dispersion term or vibrational energy. Each run's spin is collinear and fixed. Open shells with no net spin were tried only on dangling bonds in a covalent crystal, or where some moments had turned over by themselves. Holes on separate anions were mostly tried only with parallel spins, so their net spin is undecided.", "known_error": "Against 60 measured levels of pairs, most of them in Si and none a deep one in an oxide, this method's HSE06 missed by 0.09 eV on average and by at most 0.42, so close levels or spins may be in the wrong order, and 14 of the 60 came out metastable or at or beyond a band's edge. Against 18 measured binding energies HSE06 missed by 0.21 eV on average and by at most 0.74, nearly always binding too strongly. Other functionals' values weren't checked against measurements. Levels in wide-gap oxides and nitrides are probably less sure, since they move with the share of exact exchange. The large cell moved about 95% of r²SCAN's levels and bindings by 0.09 eV or less, though it tends to move a layered host's further. Searching 61 defects again, with three times the random moves, found a lower state in HSE06 for 5 of them, by 0.2 to 0.5 eV, and at 7 of 183 stable charges.", "definitions": "The two parts are nearest neighbours of their kinds of site, and an interstitial lies beside its partner or on an atom beside it. A binding energy is the separate parts' energy less the pair's, so it's positive where they attract. At a fixed charge the parts share it in the cheapest way that their counted states allow, which may leave a hole (h⁺) or an electron (e⁻) to the crystal. At a given Fermi level each has its own stable charge, and electrons come and go at that level. A neutral defect is the lowest of its neutral state and its charged ones with their carriers given to the crystal, at the band's edge or self-trapped. Each charge has the lowest sites, shape and spin that were found for it, so a level may join states on unlike sites. Levels are thermodynamic. Stable charges, structures and unlabelled values are HSE06's. A level at or just beyond an edge is of a localised state, and may lie inside the real gap, above all where HSE06's is too narrow. Another functional's values are for the same charges, from its own valence band, and may lie outside its own gap. They're left out where no such state was obtained in it, or its lowest isn't counted. A state isn't counted if a carrier has over 30% of its weight spread on the far half of the atoms, so shallow, hydrogen-like levels are missing, and such a donor or acceptor shows as charged across the gap. Nor is one in which the host breaks down at an extreme charge, by joining its anions with more holes than the parts bring or by further atoms leaving their sites, though most that have a milder charge's shape do count, as do most pairs with v_O at +2. Such states weren't searched in full. A state's energy is its cell's less the perfect cell's, with its electrons exchanged at the valence band's top and no reservoir for its atoms. Its nearest atoms are in Å from its middle. An atom's moment is the spin in its share of the cell, which can be a neighbour's dangling bond's. A small v is a vacancy.", "notes_with_values_in_HSE06_unless_they_name_another_method": ["Some of these results are doubtful; see the notes after them."], "band_gap_eV": {"HSE06": 8.11, "PBE0": 8.86, "r2SCAN": 7.14}, "binding_energies": {"at_fixed_charge": [{"reaction": "Si_Al(+1) + Si_Al(+1) → Si_Al–Si_Al(+2)", "binding_eV": {"HSE06": -0.44, "PBE0": -0.44, "r2SCAN": -0.44, "r2SCAN_in_the_large_cell": -0.44}}, {"reaction": "Si_Al(-1) + Si_Al(-1) → Si_Al–Si_Al(-2)", "binding_eV": {"HSE06": 2.05, "PBE0": 2.04, "r2SCAN": 2.05, "r2SCAN_in_the_large_cell": 2.13}}], "by_fermi_level_in_HSE06": [{"fermi_level": "the valence band's top", "reaction": "Si_Al(+1) + Si_Al(+1) → Si_Al–Si_Al(+2)", "binding_eV": {"HSE06": -0.44}}, {"fermi_level": "mid-gap", "reaction": "Si_Al(+1) + Si_Al(+1) → Si_Al–Si_Al(+2)", "binding_eV": {"HSE06": -0.44}}, {"fermi_level": "the conduction band's bottom", "reaction": "Si_Al(-3) + Si_Al(-3) → Si_Al–Si_Al(-2) + 4 e⁻", "binding_eV": {"HSE06": 0.88}}], "between_neutral_defects_in_HSE06": {"binding_eV": {"HSE06": 2.02}, "with_their_carriers_in_the_crystal": []}, "further_apart_in_r2SCAN": {"charge": 2, "about": "Some pairings beyond nearest neighbours, on the nearest pair's kinds of site, each relaxed once at its spin, with no search. A negative energy means that it's bound more strongly.", "pairings": [{"sites_apart_Å": 3.85, "energy_above_the_nearest_pair_eV": {"r2SCAN": -0.11}}]}}, "stable_charges_in_HSE06": [2, -2], "charge_transition_levels": [{"transition": "(+2/-2)", "above_valence_band_eV": {"HSE06": 6.42, "PBE0": 6.81, "r2SCAN": 5.66, "r2SCAN_in_the_large_cell": 5.65}, "below_conduction_band_in_HSE06_eV": 1.69}], "levels_of_metastable_charges_between": [{"transition": "(+2/+1)", "above_valence_band_eV": {"HSE06": 6.86, "r2SCAN": 5.98}, "below_conduction_band_in_HSE06_eV": 1.24}, {"transition": "(+1/0)", "above_valence_band_eV": {"HSE06": 5.99, "r2SCAN": 5.34}, "below_conduction_band_in_HSE06_eV": 2.12}, {"transition": "(0/-1)", "above_valence_band_eV": {"HSE06": 6.56, "r2SCAN": 5.71}, "below_conduction_band_in_HSE06_eV": 1.55}, {"transition": "(-1/-2)", "above_valence_band_eV": {"HSE06": 6.27, "r2SCAN": 5.63}, "below_conduction_band_in_HSE06_eV": 1.83}], "parts_alone": {"Si_Al": {"stable_charges_in_HSE06": [1, -1, -2, -3], "charge_transition_levels": [{"transition": "(+1/-1)", "above_valence_band_eV": {"HSE06": 7.04, "PBE0": 7.43, "r2SCAN": 6.29, "r2SCAN_in_the_large_cell": 6.29}, "below_conduction_band_in_HSE06_eV": 1.06}, {"transition": "(-1/-2)", "above_valence_band_eV": {"HSE06": 7.74, "PBE0": 8.12, "r2SCAN": 6.89, "r2SCAN_in_the_large_cell": 6.83}, "below_conduction_band_in_HSE06_eV": 0.37}, {"transition": "(-2/-3)", "above_valence_band_eV": {"HSE06": 7.89, "PBE0": 8.27, "r2SCAN": 7.28, "r2SCAN_in_the_large_cell": 7.34}, "below_conduction_band_in_HSE06_eV": 0.22}], "levels_of_metastable_charges_between": [{"transition": "(+1/0)", "above_valence_band_eV": {"HSE06": 7.66, "r2SCAN": 6.78}, "below_conduction_band_in_HSE06_eV": 0.45}, {"transition": "(0/-1)", "above_valence_band_eV": {"HSE06": 6.43, "r2SCAN": 5.79}, "below_conduction_band_in_HSE06_eV": 1.68}]}}, "states": [{"method": "HSE06", "charge": 2, "stable_for_fermi_levels_eV": [0.0, 6.42], "net_spin_μB": 0, "structure": "One Si lies on a 6-fold site of Al, with 6 O at 1.75 to 1.86 Å. One Si lies on a 6-fold site of Al, with 6 O at 1.73 to 2.03 Å. Those two atoms are 3.54 Å apart.", "energy_eV": {"HSE06": -200.595}, "of_which_Kumagai_Oba_correction_eV": 0.694, "nearest_atoms": ["Si -0.01 -1.39 -1.10", "Si 0.01 1.39 1.10", "O 0.69 2.76 1.92", "O 0.82 0.07 1.90", "O -1.55 1.27 1.88", "O 1.53 -1.45 -0.25", "O -0.86 -2.67 -0.25", "O -0.71 0.04 -0.23", "O 1.38 1.37 -0.15", "O -0.72 2.55 -0.15", "O 0.68 -2.60 -2.32", "O -1.42 -1.37 -2.30", "O 0.69 -0.16 -2.31"], "next_state_found": {"method": "HSE06", "higher_by_eV": {"HSE06": 0.03}, "net_spin_μB": 0, "structure": "One Si lies on a 6-fold site of Al, with 6 O at 1.76 to 1.86 Å. One Si lies on a 6-fold site of Al, with 6 O at 1.76 to 1.86 Å. Those two atoms are 3.27 Å apart."}}, {"method": "HSE06", "charge": 1, "stable_for_fermi_levels_eV": null, "net_spin_μB": 1, "structure": "One Si lies on a 6-fold site of Al, with 6 O at 1.69 to 1.89 Å. One Si lies on a 6-fold site of Al, with 3 O at 1.70 to 1.73 Å. Those two atoms are 3.77 Å apart. Its largest moments, in μB, are 0.50 on Si and 0.10 on O.", "energy_eV": {"HSE06": -193.731}, "of_which_Kumagai_Oba_correction_eV": 0.186}, {"method": "HSE06", "charge": 0, "stable_for_fermi_levels_eV": null, "net_spin_μB": 0, "structure": "One Si lies 0.92 Å from a 6-fold site of Al, with 4 O at 1.67 to 1.85 Å and 1 Si at 2.21 Å. One Si lies 0.37 Å from a 6-fold site of Al, with 3 O at 1.67 to 1.73 Å and 1 Si at 2.21 Å. Those two atoms are 2.21 Å apart.", "energy_eV": {"HSE06": -187.742}, "of_which_Kumagai_Oba_correction_eV": 0}, {"method": "HSE06", "charge": -1, "stable_for_fermi_levels_eV": null, "net_spin_μB": 1, "structure": "One Si lies 0.98 Å from a 6-fold site of Al, with 3 O at 1.79 Å and 1 Si at 2.15 Å. One Si lies between the sites, with 3 O at 1.63 Å and 1 Si at 2.15 Å. A 6-fold site of Al is empty, 3.63 Å from the Si and 1.48 Å from the Si. Those two atoms are 2.15 Å apart. Its largest moments, in μB, are 0.49 on Si.", "energy_eV": {"HSE06": -181.185}, "of_which_Kumagai_Oba_correction_eV": 0.112}, {"method": "HSE06", "charge": -2, "stable_for_fermi_levels_eV": [6.42, 8.11], "net_spin_μB": 0, "structure": "One Si lies between the sites, with 3 O at 1.89 Å, 1 Si at 2.17 Å and 1 Al at 2.45 Å. One Si lies between the sites, with 3 O at 1.63 Å and 1 Si at 2.17 Å. A 6-fold site of Al is empty, 3.79 Å from the Si and 1.62 Å from the Si. A 6-fold site of Al is empty, 1.14 Å from the Si and 1.03 Å from the Si. The two empty sites are 2.65 Å apart. Those two atoms are 2.17 Å apart.", "energy_eV": {"HSE06": -174.914}, "of_which_Kumagai_Oba_correction_eV": 0.529, "nearest_atoms": ["Si 0.00 0.00 1.77", "Si 0.00 0.00 -0.40", "O 0.73 1.41 -0.79", "O 0.86 -1.33 -0.79", "O -1.58 -0.07 -0.79", "O -1.04 -1.56 1.56", "O -0.84 1.68 1.56", "O 1.87 -0.12 1.56", "O -1.04 1.49 -2.93", "O -0.77 -1.65 -2.93", "O 1.81 0.16 -2.93", "Al 0.00 0.00 4.23"]}, {"method": "HSE06", "charge": -3, "stable_for_fermi_levels_eV": null, "net_spin_μB": 1, "structure": "One Si lies between the sites, with 3 O at 1.87 to 2.34 Å and 1 Si at 2.15 Å. One Si lies 0.97 Å from a 6-fold site of Al, with 3 O at 1.64 to 1.65 Å and 1 Si at 2.15 Å. A 6-fold site of Al is empty, 3.82 Å from the Si and 1.68 Å from the Si. Those two atoms are 2.15 Å apart. Its largest moments, in μB, are 0.41 on Si, 0.14 on Al and 0.10 on O.", "energy_eV": {"HSE06": -166.509}, "of_which_Kumagai_Oba_correction_eV": 1.289}, {"method": "HSE06", "charge": -4, "stable_for_fermi_levels_eV": null, "net_spin_μB": 0, "structure": "One Si lies between the sites, with 2 O at 1.85 to 1.94 Å, 1 Si at 2.15 Å and 2 Al at 2.27 to 2.40 Å. One Si lies 0.88 Å from a 6-fold site of Al, with 3 O at 1.65 to 1.66 Å and 1 Si at 2.15 Å. A 6-fold site of Al is empty, 3.91 Å from the Si and 1.77 Å from the Si. Those two atoms are 2.15 Å apart.", "energy_eV": {"HSE06": -158.629}, "of_which_Kumagai_Oba_correction_eV": 2.368}, {"method": "HSE06", "charge": -5, "stable_for_fermi_levels_eV": null, "net_spin_μB": 1, "structure": "One Si lies between the sites, with 3 O at 1.84 to 2.37 Å, 1 Si at 2.16 Å and 1 Al at 2.37 Å. One Si lies between the sites, with 3 O at 1.81 to 1.94 Å and 1 Si at 2.16 Å. A 6-fold site of Al is empty, 1.10 Å from the Si and 2.53 Å from the Si. A 6-fold site of Al is empty, 2.44 Å from the Si and 1.27 Å from the Si. The two empty sites are 3.22 Å apart. Those two atoms are 2.16 Å apart. Its largest moments, in μB, are 0.49 on Si and 0.10 on Si.", "energy_eV": {"HSE06": -149.881}, "of_which_Kumagai_Oba_correction_eV": 3.709}, {"method": "HSE06", "charge": -6, "stable_for_fermi_levels_eV": null, "net_spin_μB": 0, "structure": "One Si lies 0.84 Å from a 6-fold site of Al, with 2 O at 1.82 to 2.22 Å, 1 Si at 2.11 Å and 1 Al at 2.29 Å. One Si lies between the sites, with 3 O at 1.74 to 2.27 Å and 1 Si at 2.11 Å. A 6-fold site of Al is empty, 2.70 Å from the Si and 1.28 Å from the Si. Those two atoms are 2.11 Å apart. Of the host's other atoms, these have drawn apart: O–Al from 1.97 to 2.67 Å, Al–O from 1.97 to 2.72 Å and Al–O from 1.97 to 2.82 Å.", "energy_eV": {"HSE06": -141.415}, "of_which_Kumagai_Oba_correction_eV": 5.298}], "search": {"charges_tried": [-6, -5, -4, -3, -2, -1, 0, 1, 2], "r2SCAN_relaxations_in_the_small_cell": 586, "r2SCAN_relaxations_in_the_main_cell": 75, "HSE06_relaxations": 31}, "host_crystal": {"lattice": "relaxed in r²SCAN", "primitive_cell_Å": ["-4.7587 0.0000 0.0000", "2.3794 -4.1212 0.0000", "-2.3794 1.3737 4.3315"], "atoms_Å": ["Al -4.7587 0.0000 1.9243", "Al 0.0000 -2.7474 2.4072", "Al -2.3794 -1.3737 0.2415", "Al -2.3794 -1.3737 4.0901", "O -3.3008 0.0000 3.2487", "O -1.4579 -2.7474 1.0829", "O -3.1083 -2.8586 3.2487", "O -1.6504 0.1112 1.0829", "O -0.7289 -1.2626 3.2487", "O -4.0298 -1.4849 1.0829"], "static_permittivity_in_r2SCAN_xx_yy_zz": [9.3, 9.3, 11.3], "supercells": {"small": {"atoms": 80, "nearest_image_Å": 9.5}, "main": {"atoms": 190, "nearest_image_Å": 12.7, "matrix": [[-2, -3, -1], [0, 2, -1], [3, 0, -1]], "k_point": [0.23, -0.23, -0.25]}, "large": {"atoms": 380, "nearest_image_Å": 16.1}}}, "notes_on_the_results": {"notes_with_values_in_HSE06_unless_they_name_another_method": ["Si_Al(-2) has more electrons than such parts usually hold, near the conduction band, so some may be the host's own.", "Si_Al(-3) has more electrons than such parts usually hold, near the conduction band, so some may be the host's own."]}, "run_times": ["search of many r²SCAN relaxations, four at a time, in the small cell, 11 runs (80 atoms): 512 to 1,187 s each on 16 vCPUs (AMD EPYC, Intel Xeon).", "r²SCAN relaxation, in the main cell, 77 runs: 32 to 361 s each on 8 vCPUs (AMD EPYC, Intel Xeon).", "HSE06 band edges, in the primitive cell (10 atoms): 9 s on 32 vCPUs (AMD EPYC).", "r²SCAN band edges, in the primitive cell, 2 runs (10 atoms): 8 to 29 s each on 32 vCPUs (AMD EPYC).", "HSE06 relaxation, in the main cell, 32 runs: 5 to 14 s each on one H100.", "r²SCAN relaxation, in the large cell: 32 s on 32 vCPUs (AMD EPYC).", "r²SCAN relaxation, in the large cell, 3 runs: 6 to 7 s each on one H100.", "PBE0 relaxation, in the main cell, 4 runs: 5 to 6 s each on one H100.", "PBE0 band edges, in the primitive cell (10 atoms): 10 s on 32 vCPUs (AMD EPYC)."]}